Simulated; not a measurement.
{"fragment": "Rh(acac)3", "formula": "RhC15H21O6", "covered_by": "H*, 18 in the cell, or 10.1 a nm²", "abbreviations": {"acac": "acetylacetonate, C5H7O2"}, "face": "Rh(211)", "about": "Part of a network of reactions for the thermal atomic layer deposition of Rh on itself. The slab was cut from the crystal at rev-vdW-DF2's lattice (a = 3.811 Å), and is 8.4 Å thick, with its lowest 50% of atoms held. It has (111) terraces three atoms wide, between (100) steps. In rev-vdW-DF2's tests of this slab with Cl, CO and an adatom, a finer k-mesh than the energies' moved an energy of adsorption by up to 0.02 eV (1.3%), a wider cell (where the site was the same) by 0.006 eV (0.4%), and more held layers by 0.03 eV (1.7%), where the percentages are of those energies' mean size. The clean slab has no moment in rev-vdW-DF2, but r²SCAN+rVV10 has a magnetic state that is 2 meV an atom lower, which isn't used.", "method": "Plane-wave PAW DFT in our DFT code. rev-vdW-DF2 made the structures and vibrations, from starts that learned potentials proposed, and r²SCAN+rVV10, optB88-vdW and RPBE are single points on those structures. optB88-vdW is close kin to rev-vdW-DF2, so their agreement shows little. RPBE has no dispersion, so it binds large fragments too weakly, to the slab and to each other. A star marks what is adsorbed. Energies are electronic, with no zero-point energy unless they say so. PET-MAD ran with D3 dispersion. The slab is Rh120, with its lowest 60 atoms held, in a cell of 1.78 nm² by 30 Å, with a dipole correction. Its k-mesh is 2×2 shifted for structures and 2×2 shifted for energies, which are extrapolated from a Gaussian smearing of 0.2 eV. Each energy had a search for lower electronic states. rev-vdW-DF2's also tested for a magnet, and the other methods have spin only where it found one. In a bond or a structure the slab's atoms are marked (s) and the layer's (l), and z is from the slab's highest atom under the layer alone. Atoms count as bonded within 1.22 times the sum of their covalent radii plus 0.1 Å, and hollows of different stacking aren't told apart. Wavenumbers are with the slab held still, so by the reduced mass the stretch of a bond to one of its atoms is too low, by up to about half where that atom is much the lighter. The layer is held still too, so the stretch of a heavy atom's bond to one of its light atoms can be several times too low. The layer's copies are spectators, and whatever the equation names is added to them. Every structure has that same count, which stay whole on the slab but are arranged anew, and its energy is taken against the layer alone, as its own search arranged it, which needn't be the lowest way. What is added can squeeze the spectators into the rest of a small cell, which can cost more than on a wide face at this coverage. Only a metal atom that is added, bare or in a complex, may bond to spectators, and not if one of its ligands is their like. Any other bond to one counts as another species, and so as another step. Whether such a layer would form, or last at a process's temperature, isn't tested here.", "the_layer_alone_in_rev-vdW-DF2": {"copies_by_their_bonds": {"H to 2 Rh": 10, "H to 3 Rh": 8}}, "known_errors": ["Against 9 binding energies of H, O and small molecules on Ru, Rh and Ir, derived from measurements, the mean absolute error was 0.33 eV (29% of the mean size) in rev-vdW-DF2, 0.49 (43%) in r²SCAN+rVV10, 0.33 (29%) in optB88-vdW and 0.29 (25%) in RPBE. In rev-vdW-DF2, all of them were too strong. RPBE's error is mostly that of NH₃ and two alkanes, which it binds too weakly or not at all. In rev-vdW-DF2, 7 differences between them of over 0.2 eV (0.61 on average) were 25% off, and 100% had the right sign. So rev-vdW-DF2 missed our pass mark (0.2 eV and 25%, with differences under 50% off and 85% right in sign). Trends between faces are barely tested. No measured case had a halogen, a precursor or a large ligand, or was on Mo or a compound.", "In all 26 whole reactions that were checked against tabulated enthalpies (of metal halides, carbonyls and RuO₄), all four methods put the way from the gaseous precursor to the film too far uphill, by a mean 1.6 to 1.9 eV a molecule (47% to 57% of the mean size). Their spread doesn't show this error, and how it's shared among the steps is unknown.", "That check is of clean faces. Among spectators only two values were checked, water's binding among O on Ru and CO's barrier to burning among O on Rh (with 0.44 of a layer, against the measured 0.5), and the mean absolute error was 0.18 eV (20% of the mean size) in rev-vdW-DF2, 0.33 (37%) in r²SCAN+rVV10, 0.18 (21%) in optB88-vdW and 0.27 (30%) in RPBE. These are too few for a pass.", "A lower arrangement may exist. A fragment that is no step's reactant has seldom had such a start.", "Of 161 random states and tops on covered faces, a search twice as long from another seed found one lower by over 0.1 eV for 29 (18%), by 1.12 eV at most, and only a higher one for 25. It found one for 1 of the 2 that had none.", "In 14 random cases with no spin in the narrower cells, VASP's r²SCAN+rVV10 gave the saddles' heights over their two ends within 0.008 eV of this program's on average (1.0% of their mean size), and 0.04 eV at worst."], "search": "The learned potential PET-MAD relaxed 56 starts, and then 32 changes to the lowest. The starts brought the free molecule down onto the layer or into a hole in it, or took its poses from the clean face, so a lower form may lie behind a barrier. One more had DFT's state on the clean face, held while the spectators settled. Another learned potential relaxed the lowest again. DFT relaxed 6 of the proposed structures.", "reaction": "Rh(acac)3(g) → Rh(acac)3*", "its_energy_eV": {"covered": {"rev-vdW-DF2": -2.13, "r²SCAN+rVV10": -2.85, "optB88-vdW": -2.18, "RPBE": 0.91, "range": "3.76 eV, 186% of their mean size (0.72 eV without RPBE)", "signs": "differ, but only by RPBE's"}, "clean": {"rev-vdW-DF2": -2.83, "r²SCAN+rVV10": -3.49, "optB88-vdW": -2.98, "RPBE": 0.02}}, "rise_from_the_clean_face_eV": {"rev-vdW-DF2": 0.69, "r²SCAN+rVV10": 0.63, "optB88-vdW": 0.8, "RPBE": 0.88, "range": "0.25 eV, 33% of their mean size (0.17 eV without RPBE)", "signs": "agree"}, "in_rev-vdW-DF2": {"bonded": "C to 1 Rh (×3); O to 1 Rh", "bonded_on_the_clean_face": "C to 1 Rh (×3); O to 1 Rh", "bonds_to_the_slab_Å": {"C20–Rh(s)": [2.15], "O21–Rh(s)": [2.08], "C22–Rh(s)": [2.19], "C36–Rh(s)": [2.25]}, "own_bonds_Å": {"C2–C6": 1.51, "Rh1–O7": 2.01, "C6–O7": 1.28, "C6–C8": 1.4, "C8–C10": 1.4, "C10–C11": 1.51, "Rh1–O15": 2.0, "C10–O15": 1.28, "C16–C20": 1.5, "Rh1–O21": 2.03, "C20–O21": 1.38, "C20–C22": 1.44, "C22–C24": 1.45, "C24–C25": 1.5, "Rh1–O29": 2.02, "C24–O29": 1.27, "C30–C34": 1.5, "Rh1–O35": 2.01, "C34–O35": 1.27, "C34–C36": 1.44, "C36–C38": 1.44, "C38–C39": 1.5, "Rh1–O43": 2.01, "C38–O43": 1.27}, "bader_charge_e": 0.02, "bader_charges_e": {"Rh1": 1.42, "C2": 0.02, "C6": 0.75, "O7": -1.04, "C8": -0.05, "C10": 0.74, "C11": 0.02, "O15": -1.05, "C16": 0.03, "C20": 0.47, "O21": -0.99, "C22": -0.11, "C24": 0.8, "C25": 0.01, "O29": -1.04, "C30": 0.01, "C34": 0.78, "O35": -1.04, "C36": -0.13, "C38": 0.77, "C39": 0.01, "O43": -1.05}, "work_function_eV": {"the_layer_alone": 5.7, "with_it": 3.97}, "wavenumbers_cm-1": "10i 33 38 43 55 58 67 74 77 94 103 110 120 138 144 169 181 187 195 203 213 217 227 231 235 243 254 255 262 265 298 307 327 335 348 372 414 420 434 446 457 467 513 520 543 590 607 625 627 643 655 670 678 684 750 773 790 838 891 900 917 928 941 976 978 987 993 994 1004 1005 1009 1013 1013 1018 1019 1108 1161 1192 1195 1218 1241 1257 1325 1336 1341 1342 1347 1349 1384 1388 1393 1400 1404 1404 1406 1414 1415 1422 1423 1427 1432 1434 1454 1461 1473 1502 1512 1543 2885 2914 2930 2943 2957 2958 2959 2967 2980 2994 2996 3005 3012 3017 3025 3038 3039 3049 3056 3057 3115", "to_the_nearest_spectators_Å": ["H19–H(l) 2.35", "H26–H(l) 2.44", "H27–H(l) 2.45"], "structure_Å": "Rh1 0.00 0.00 3.53; C2 -1.52 0.92 7.41; H3 -2.52 0.48 7.29; H4 -1.15 0.71 8.42; H5 -1.63 2.01 7.29; C6 -0.60 0.39 6.34; O7 -1.03 0.58 5.15; C8 0.60 -0.24 6.71; H9 0.80 -0.32 7.78; C10 1.56 -0.79 5.85; C11 2.80 -1.43 6.42; H12 3.68 -0.89 6.07; H13 2.79 -1.44 7.52; H14 2.88 -2.46 6.05; O15 1.51 -0.81 4.57; C16 3.08 -1.81 2.06; H17 3.30 -1.44 3.08; H18 3.59 -1.14 1.34; H19 3.49 -2.82 1.95; C20 1.59 -1.78 1.86; O21 1.07 -0.50 1.88; C22 0.76 -2.89 2.25; H23 1.27 -3.85 2.39; C24 -0.52 -2.81 2.91; C25 -1.37 -4.04 3.03; H26 -0.82 -4.95 2.76; H27 -2.23 -3.95 2.35; H28 -1.76 -4.12 4.05; O29 -0.98 -1.77 3.49; C30 1.66 3.86 2.77; H31 1.21 4.79 2.38; H32 2.48 3.57 2.09; H33 2.10 4.03 3.76; C34 0.66 2.74 2.85; O35 1.04 1.71 3.49; C36 -0.65 2.92 2.27; H37 -0.96 3.97 2.22; C38 -1.74 1.98 2.38; C39 -3.15 2.50 2.37; H40 -3.25 3.47 1.86; H41 -3.44 2.64 3.43; H42 -3.85 1.77 1.94; O43 -1.62 0.73 2.61; Rh(s) 0.83 -2.70 0.07; Rh(s) 0.28 -0.09 0.00; Rh(s) -0.30 2.57 0.07; H(l) 3.63 -3.50 -0.30; H(l) -0.40 -5.72 0.48; H(l) -2.39 -3.32 -0.02"}, "run_times": ["a search for a fragment's layers with the learned potential PET-MAD (162 atoms): 3,652 s on 16 vCPUs (AMD EPYC).", "anneals by molecular dynamics, and relaxations with a learned potential, and not DFT (138 atoms): 184 s on one shared H100.", "relaxations with a learned potential, and not DFT, 2 runs (138 to 181 atoms): 1 to 3 s each on one shared H100.", "rev-vdW-DF2 relaxation of a slab in our DFT code, 10 runs (138 to 181 atoms): 109 to 3,727 s each on 16 vCPUs (AMD EPYC, Intel Xeon).", "rev-vdW-DF2 single point on a slab in our DFT code, with a search for lower electronic states, 4 runs (138 to 181 atoms): 195 to 1,341 s each on 16 vCPUs (AMD EPYC, Intel Xeon).", "a search for a fragment's poses with the learned potential PET-MAD (163 atoms): 2,488 s on 16 vCPUs (AMD EPYC).", "a search for a fragment's poses among spectators with the learned potential PET-MAD (181 atoms): 1,190 s on 16 vCPUs (AMD EPYC).", "a search for spectators' places around a held fragment with the learned potential PET-MAD (181 atoms): 176 s on 16 vCPUs (Intel Xeon).", "r²SCAN+rVV10 single point on a slab in our DFT code, with a search for lower electronic states, 2 runs (138 to 181 atoms): 381 to 409 s each on 16 vCPUs (AMD EPYC, Intel Xeon).", "optB88-vdW single point on a slab in our DFT code, with a search for lower electronic states, 2 runs (138 to 181 atoms): 137 to 169 s each on 16 vCPUs (AMD EPYC, Intel Xeon).", "RPBE single point on a slab in our DFT code, with a search for lower electronic states, 2 runs (138 to 181 atoms): 61 to 289 s each on 16 vCPUs (AMD EPYC, Intel Xeon).", "rev-vdW-DF2 force constants of an adsorbate by finite differences in our DFT code, 8 runs (181 atoms): 1,905 to 8,343 s each on 16 vCPUs (AMD EPYC, Intel Xeon)."]}